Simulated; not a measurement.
{"formula": "Bi3SbO7", "space_group": "C222_1", "property": "Bader charges", "method": {"name": "r²SCAN, with Bader's analysis of the density", "program": "our DFT code", "known_error": "In our tests on over 100 crystals, our DFT code's and VASP's mean charges of an element differed by 0.01 e in the median, and by about 0.3 e at most, in perchlorates, where our DFT code's match a calculation with all the electrons."}, "notes": ["A Bader charge is not an oxidation state: in a salt it's usually smaller, and in an alloy it also counts how the atoms share the space.", "Our own script averages the atoms' charges, and gives any maximum of the density on a bond between two like atoms of a non-metal or metalloid to those atoms.", "The values leave out spin–orbit coupling.", "The remaining notes are on the crystal's structure and ground state.", "With spin–orbit coupling a gap in r²SCAN is usually too narrow, so it needn't be nearer the real one than the gap without."], "caution": "The crystal's structure or ground state is in some doubt; see the notes after the results.", "values": {"mean_charges_e": {"Bi": 1.99, "Sb": 3.07, "O": -1.29}, "mean_basin_volumes_Å3": {"Bi": 18.0, "Sb": 9.1, "O": 14.2}}, "structure": {"cell": {"a": 7.796, "b": 10.951, "c": 7.624}, "sites": [["Bi", "4a", 0.0374, 0, 0], ["Bi", "8c", 0.2387, 0.2566, 0.755], ["Sb", "4a", 0.5005, 0, 0], ["O", "4b", 0, 0.1321, 0.25], ["O", "4b", 0, 0.5565, 0.25], ["O", "4b", 0, 0.8639, 0.25], ["O", "8c", 0.1698, 0.371, 0.0418], ["O", "8c", 0.199, 0.3847, 0.4636]], "relaxed_in": "r²SCAN", "starting_structure": "a calculated one from the Alexandria database"}, "ground_state": {"method": "r²SCAN", "program": "our DFT code", "energy_above_hull_meV_per_atom": 34, "magnetic_order": "none"}, "notes_on_the_results": {"notes": ["The remaining notes are on the crystal's structure and ground state.", "The crystal lies 34 meV per atom above another structure of this formula, a measured one (COD 9009778) in space group P-1.", "Without spin–orbit coupling, a wide gap in r²SCAN of an oxide of Bi is typically within about 10% of the measured edge of absorption."]}, "run_times": {"this_property": ["Our DFT code, r²SCAN single point with Bader charges (22 atoms, 128 k-points): 49 s on 4 vCPUs (AMD EPYC)."]}}